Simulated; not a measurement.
{"formula": "Ag3Ni2F7", "space_group": "I4/mmm", "property": "magnetic ordering temperature, exchange couplings and magnons", "method": {"name": "r²SCAN+U (U = 2.4 eV on Ni) fit to collinear orders' energies, with a classical Monte Carlo", "program": "The DFT code and UppASD 6.0.2", "known_error": "On oxides and fluorides with a U it was mostly too low, and came within a quarter of the measured ordering temperature for 7 of 9 in our first test but only 1 of 11 in a second, where it gave 0.1 to 2 times the measured one, and it was far too high for a ferromagnetic iodide."}, "notes": ["The couplings are from the energies of collinear orders, with the relaxed crystal held. 13 runs were made, in cells of up to 24 atoms. The k-meshes have 32 to 64 points.", "The Curie–Weiss temperature is much rougher than an ordering temperature, and can have the wrong sign where couplings compete.", "A coupling's neighbours are the number of such pairs that an atom of its first site has, on average.", "With the same couplings, quantum spins S would have mean-field and Curie–Weiss temperatures (S + 1)/S times as large as these classical ones.", "With a U the couplings and magnons may still be too strong. Classical spins order too low, which can hide that in the temperature.", "The remaining notes are on the crystal's structure and ground state.", "In our tests on five chlorides and bromides, the gap in r²SCAN with a U was up to 1.5 eV too narrow. We have tested no fluoride, whose gap may be several eV too narrow.", "r²SCAN+U can choose the wrong magnetic order, or give one to a crystal that really has none."], "caution": "Some of these results are doubtful; see the notes after them.", "values": {"neel_temperature_K": 132, "mean_field_temperature_K": 251, "curie_weiss_temperature_K": -264, "model_keeps_the_order": true, "magnon_bandwidth_meV": 65, "fastest_magnon_speed_km_per_s": 25, "mean_spins_with_what_they_induce_μB": {"Ni": 2.0}, "chief_couplings": [{"pair": "Ni–Ni", "distance_Å": 3.94, "neighbours": 4, "spins": "opposed", "J_meV": -13.4}, {"pair": "Ni–Ni", "distance_Å": 3.98, "neighbours": 1, "spins": "opposed", "J_meV": -12.9}, {"pair": "Ni–Ni", "distance_Å": 5.58, "neighbours": 4, "spins": "parallel", "J_meV": -0.2}, {"pair": "Ni–Ni", "distance_Å": 5.6, "neighbours": 4, "spins": "parallel", "J_meV": -0.21}]}, "structure": {"cell": {"a": 3.945, "c": 19.953}, "sites": [["Ag", "2a", 0, 0, 0], ["Ag", "4e", 0, 0, 0.1868], ["Ni", "4e", 0, 0, 0.4003], ["F", "2b", 0, 0, 0.5], ["F", "4e", 0, 0, 0.3011], ["F", "8g", 0, 0.5, 0.0971]], "relaxed_in": "r²SCAN+U (U = 2.4 eV on Ni)", "starting_structure": "a calculated one from the Alexandria database"}, "ground_state": {"method": "r²SCAN+U", "program": "dft", "energy_above_hull_meV_per_atom": 33, "magnetic_order": "antiferromagnetic"}, "notes_on_the_results": {"notes": ["They are fitted to E = −Σ J e·e over pairs of unit vectors, so a positive J favours parallel spins. There are 6 couplings, out to 6.9 Å, which take in those of longer bonds. Of the couplings, 2 are too small to tell from none, and taken as none. The fit misses the energies by 0.03 meV per spin, where those energies span 67 meV per spin.", "All of one atom's couplings add up to: Ni +65.0 meV. In such a sum each counts as positive where it favours this order. In the model, parallel spins lie 67 meV per spin above this order, with the structure held.", "In the model this order is stable against every small turn, so no spiral, canting or other order lies lower.", "In one direction its order has next to no stiffness, since its layers or chains are hardly coupled or since couplings cancel, and a lone layer or chain of such spins never quite orders. So the Monte Carlo's figure is only an estimate: the temperature at which the order spreads across the finite sample that was simulated, or across one of its layers. Whether and where the real crystal orders would depend on its anisotropy and on quantum fluctuations, which are left out.", "The magnons are from linear spin-wave theory without anisotropy. The long waves' speed in the slowest direction couldn't be settled."]}, "run_times": {"this_property": ["r²SCAN+U single point, 9 runs (spin-polarised): from 16 s (12 atoms, 64 k-points) to 46 s (24 atoms, 32 k-points) on 4 vCPUs (AMD EPYC), summing to 4.3 min.", "r²SCAN+U single point, 4 runs (24 atoms, 36 k-points, spin-polarised): 9 to 18 s each on 16 vCPUs (AMD EPYC), summing to 49 s.", "UppASD, classical Heisenberg Monte Carlo temperature scan with the model's ground state and spin waves (4 spins and 26 couplings per cell, supercells of some thousands of spins): 36 s on 16 vCPUs (AMD EPYC).", "Together these used 40 vCPU-minutes."]}}